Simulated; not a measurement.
{"formula": "TaMnIrAl", "space_group": "F-43m", "property": "effective masses", "method": {"name": "r²SCAN without spin–orbit coupling or phonons, as the bare bands' conductivity masses, averaged over each edge's carriers at 300 K", "program": "The DFT code and BoltzTraP2 26.3.1", "known_error": "We have no test on the edges of a gap that may lie between d levels, whose masses depend strongly on the functional."}, "notes": ["The distance to the next band is the least at one k-point, among the states within 0.1 eV of the edge.", "The remaining notes are on the crystal's structure and ground state.", "In an intermetallic compound, boride, carbide or silicide of a transition metal, the gap in r²SCAN can be too wide as well as too narrow."], "caution": "Some of these results are doubtful; see the notes after them.", "structure": {"cell": {"a": 6.078}, "sites": [["Ta", "4a", 0, 0, 0], ["Mn", "4c", 0.25, 0.25, 0.25], ["Ir", "4d", 0.75, 0.75, 0.75], ["Al", "4b", 0.5, 0.5, 0.5]], "relaxed_in": "r²SCAN", "starting_structure": "a calculated one from the Open Quantum Materials Database"}, "values": {"electron_mass_mₑ": 0.28, "electron_density_of_states_mass_mₑ": 0.61, "effective_density_of_conduction_states_at_300_K_per_cm3": 1.2e+19, "conduction_bottom_at": "X", "distance_to_the_next_conduction_band_eV": 0.66, "hole_mass_mₑ": 0.67, "hole_density_of_states_mass_mₑ": 1.3, "effective_density_of_valence_states_at_300_K_per_cm3": 3.7e+19, "valence_top_at": "Γ", "distance_to_the_next_valence_band_eV": 0.0}, "ground_state": {"method": "r²SCAN", "program": "dft", "energy_above_hull_meV_per_atom": 0, "magnetic_order": "none"}, "notes_on_the_results": {"notes": ["Three bands meet at the valence top.", "The gap of these bands, 0.28 eV, is well under HSE06's with spin–orbit coupling, 0.96, but HSE06 can overstate the gaps of such compounds, so either may be the nearer."]}, "run_times": {"this_property": ["r²SCAN single point with band energies, 6 runs (4 atoms, 7×7×7 k-mesh): from 6 s (bands at 45 k-points) to 9 s (bands at 320 k-points) on 4 vCPUs (AMD EPYC), summing to 41 s.", "BoltzTraP2, band interpolation and Boltzmann transport (4 atoms, 4 bands, 266 irreducible k-points): 24 s on 4 vCPUs (AMD EPYC).", "Together these used 4.3 vCPU-minutes."]}}